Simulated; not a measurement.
{"formula": "Sc3CoGa5", "space_group": "P-62m", "property": "dilute substitutional solute", "of": {"solute": "Cr"}, "method": {"name": "r²SCAN supercell, relaxed in a fixed cell and corrected for its strain", "program": "dft", "known_error": "In pure non-magnetic metals, plain r²SCAN missed 22 measured heats of solution by 0.13 eV on average and up to 0.5, 32 changes of volume by 0.6 Å³ and up to 3.8, with transition metals' the worst, and 18 bindings with a vacancy by 0.07 eV and up to 0.2, and all three heats at saturation were 0.3 to 0.7 eV too high; no compound was checked."}, "notes": ["One atom of Cr took the place of one of Co or Ga or Sc in a supercell of 54 atoms that repeats every 10.4 Å, and the atoms were relaxed in the fixed cell. Each of four unlike sites was calculated.", "An element's sites are numbered in the order in which the structure lists them."], "caution": "The crystal's structure or ground state is in some doubt; see the notes after the results.", "values": {"replaces": "Co", "heat_of_solution_from_its_element_eV": 0.34, "chemical_potential_of_the_replaced_atom_for_that_heat_from_its_element_eV": -0.62, "heat_of_solution_at_saturation_eV": 0.34, "change_of_volume_Å3_per_solute_atom": 8.9, "solute_moment_μB": 3.4}, "structure": {"cell": {"a": 6.574, "c": 4.014}, "sites": [["Sc", "3f", 0.403, 0, 0], ["Co", "1a", 0, 0, 0], ["Ga", "2d", "1/3", "2/3", 0.5], ["Ga", "3g", 0.7636, 0, 0.5]], "relaxed_in": "r²SCAN", "starting_structure": "a guess, made by putting other elements into another crystal's structure, and relaxing or resizing it with learned potentials"}, "ground_state": {"method": "r²SCAN", "program": "dft", "energy_above_hull_meV_per_atom": 0, "magnetic_order": "none"}, "notes_on_the_results": {"notes": ["Its heat of solution on Co is 0.34 eV, counted from antiferromagnetic bcc Cr (space group Im-3m). That is for the growth of the host that favours the solute most, with a chemical potential, counted from the element at 0 K, of −0.62 eV for Co, in equilibrium with solid Sc₃Ga₅ from the Materials Project. The heat would be 0.53 eV on Ga2, 0.82 eV on Sc and 1.62 eV on Ga1, in the growth that favours each. So those differences needn't be site preferences. The Cr prefers the site of Co to that of Ga2 by 0.40 eV where the host is grown poorest in Co, the site of Ga2 to that of Co by 0.25 eV where it is poorest in Ga, and the site of Co to that of Sc by 0.33 eV where it is poorest in Sc. None of the compounds of Cr that were calculated would form first in that growth, so the heat at saturation is the same. The higher the heat at saturation, the less dissolves. r²SCAN puts the magnetic metal Cr too low in energy beside many of its compounds, so a heat that is counted from it may be some tenths of an eV too high, above all where the solute loses its moment.", "With the Cr on Co, relaxing moves the nearest atoms: 6 Ga by 0.10 Å outwards; 3 Sc by 0.15 Å outwards. The Cr stays on the site, and as nearest neighbours has 6 Ga at 2.64 Å and 3 Sc at 2.80 Å. By the cell's stress and the host's bulk modulus, each atom of Cr would swell the crystal by 8.9 Å³, or 53% of a mean atom's volume. For the fixed cell's strain, 0.02 eV has been taken off its energy there. The Cr has a moment of 3.39 μB. A real solute's may fluctuate or be screened, which this calculation can't show, and its size and heat depend on it. The cell has a net moment of 4.33 μB, along the solute's. The host's largest moments, up to 0.15 μB, are on 1 Co at 7.7 Å from the solute's site.", "On Ga2 the Cr would change the volume by +1.2 Å³, has a moment of 2.61 μB, and has 2 Co at 2.38 Å and 4 Ga at 2.57 to 2.61 Å. On Sc it would change the volume by −4.7 Å³, has a moment of 3.40 μB, and has 1 Co at 2.65 Å and 10 Ga at 2.76 to 3.09 Å. On Ga1 it would change the volume by +4.2 Å³, has a moment of 3.52 μB, and has 3 Ga at 2.59 Å and 6 Sc at 2.87 Å.", "No site between the atoms was calculated. Each cell was relaxed again after the Cr had been pushed 0.3 Å off its place, so that no symmetry could hold it. That gained no more than 0.02 eV. A lower form may still have been missed. Zero-point motion and the entropy of vibrations are left out.", "The remaining notes are on the crystal's structure and ground state.", "Learned potentials relaxed some other structures of this formula and put them higher, and DFT didn't calculate them, so one may still be lower."]}, "run_times": {"this_property": ["Choice of a supercell: 4 s on 16 vCPUs (AMD EPYC).", "r²SCAN single point, 11 runs: from 19 s (9 atoms, 1,050 k-points) to 15 min (54 atoms, 175 k-points, spin-polarised) on 16 vCPUs, summing to 43 min.", "r²SCAN relaxation in a fixed cell, 16 runs (54 atoms, 3×3×3 k-mesh): from 29 s (4 steps) to 6.9 min (spin-polarised, 5 steps) on 16 vCPUs, summing to 46 min.", "Together these used 24 vCPU-hours.", "Its runs, timed or not, include those on the perfect crystal, but not any shared ones behind its elements' energies and its competing phases."]}}